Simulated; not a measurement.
{"formula": "C13H16N2O2S", "space_group": "P-1", "property": "orbital make-up of the electronic states", "method": {"name": "r²SCAN+rVV10, with Löwdin's projections of the states", "program": "our DFT code", "known_error": "In our tests on 61 crystals, our DFT code and VASP agreed within 0.05 eV on a centre and 1 point on a share nine times in ten, but another choice of orbitals often changes a share by 10 to 60% of itself, and typically moves a centre by 0.1 eV, or by 0.3 for an early metal's d and 0.7 for a metal's p."}, "notes": ["Our DFT code projects the states on free atoms' orbitals, made orthogonal by Löwdin's method, and our own script averages over energy, so counts and shares are approximate.", "A shell's centre is the mean energy of the middle 80% of its filled states, over all its element's atoms, and its marks are the means around their 10% and 90% points. Its count includes its share of the bonds, so a formally empty shell has one too.", "Energies are from the valence-band top, and states are counted down to −12 eV. A shell may have gaps between its marks, so its centre is a mean and needn't be a level. Weight in a distant band can pull a mark far out, and the centre too.", "The shares of the highest filled and the lowest empty state are means over any states that are degenerate with them. Those within 0.3 eV can differ, since a flatter band nearby can outweigh that state.", "The rest of the states lies in shells that aren't named, such as most elements' outer s, or in no orbital, as between the atoms.", "The remaining notes are on the crystal's structure and ground state.", "In a crystal of molecules, the gap in r²SCAN+rVV10 was typically 35 to 45% narrower than by G₀W₀ in our tests."], "caution": "Some of these results are doubtful; see the notes after them.", "values": {"filled_shells": {"C 2p": {"electrons_per_atom": 2.7, "centre_eV": -5.0, "lower_mark_eV": -9.2, "upper_mark_eV": -1.7}, "H 1s": {"electrons_per_atom": 0.7, "centre_eV": -5.44, "lower_mark_eV": -9.7, "upper_mark_eV": -2.7}, "O 2p": {"electrons_per_atom": 4.6, "centre_eV": -3.62, "lower_mark_eV": -7.3, "upper_mark_eV": -0.8}, "N 2p": {"electrons_per_atom": 3.6, "centre_eV": -6.15, "lower_mark_eV": -10.6, "upper_mark_eV": -1.0}, "S 3p": {"electrons_per_atom": 4.4, "centre_eV": -1.19, "lower_mark_eV": -4.8, "upper_mark_eV": 0.0}}, "shares_within_0.3_eV_of_the_valence_band_top_percent": {"S 3p": 67, "C 2p": 18, "N 2p": 8, "O 2p": 3, "H 1s": 1, "the rest": 2}, "shares_within_0.3_eV_of_the_conduction_band_bottom_percent": {"C 2p": 71, "O 2p": 14, "S 3p": 8, "H 1s": 3, "N 2p": 1, "the rest": 3}, "shares_of_the_highest_filled_state_percent": {"S 3p": 80, "C 2p": 9, "O 2p": 4, "N 2p": 3, "H 1s": 1, "the rest": 2}, "shares_of_the_lowest_empty_state_percent": {"C 2p": 72, "O 2p": 13, "S 3p": 8, "H 1s": 3, "N 2p": 1, "the rest": 4}}, "structure": {"cell": {"a": 7.401, "b": 9.565, "c": 10.323, "alpha": 64.96, "beta": 77.52, "gamma": 69.23}, "sites": [["C", "2i", 0.0631, 0.1573, 0.3618], ["C", "2i", 0.0726, 0.3266, 0.2784], ["C", "2i", 0.1832, 0.3659, 0.1373], ["C", "2i", 0.1904, 0.5249, 0.0591], ["C", "2i", 0.1908, -0.0005, 0.8702], ["C", "2i", 0.2218, 0.2364, 0.6485], ["C", "2i", 0.2791, 0.2501, 0.0771], ["C", "2i", 0.2916, 0.5643, 0.9267], ["C", "2i", 0.3001, 0.0542, 0.7236], ["C", "2i", 0.3326, 0.3073, 0.5103], ["C", "2i", 0.3736, 0.5751, 0.3423], ["C", "2i", 0.3831, 0.2879, 0.9444], ["C", "2i", 0.3916, 0.4464, 0.8683], ["H", "2i", 0.0139, 0.113, 0.2979], ["H", "2i", 0.0351, 0.8457, 0.5426], ["H", "2i", 0.0378, 0.0232, 0.8599], ["H", "2i", 0.0708, 0.2701, 0.6248], ["H", "2i", 0.1154, 0.6159, 0.1045], ["H", "2i", 0.2078, 0.0759, 0.3929], ["H", "2i", 0.1961, 0.0657, 0.9328], ["H", "2i", 0.2002, 0.5279, 0.5285], ["H", "2i", 0.2155, 0.297, 0.7192], ["H", "2i", 0.2515, 0.8715, 0.9338], ["H", "2i", 0.2734, 0.1268, 0.1342], ["H", "2i", 0.2893, -0.0063, 0.6576], ["H", "2i", 0.2992, 0.6868, 0.8664], ["H", "2i", 0.4548, 0.0219, 0.7347], ["H", "2i", 0.4588, 0.1965, 0.9003], ["H", "2i", 0.4776, 0.6244, 0.6927], ["O", "2i", 0.0097, 0.5676, 0.6725], ["O", "2i", 0.4402, 0.2279, 0.4409], ["N", "2i", 0.2994, 0.4722, 0.4658], ["N", "2i", 0.4925, 0.502, 0.736], ["S", "2i", 0.2926, 0.7729, 0.3084]], "relaxed_in": "r²SCAN+rVV10", "starting_structure": "a measured one from the Crystallography Open Database"}, "ground_state": {"method": "r²SCAN+rVV10", "program": "our DFT code", "energy_above_hull_meV_per_atom": 148, "magnetic_order": "none"}, "notes_on_the_results": {"notes": ["What a shell has below the lowest energy that is counted, as in the 2s bands of N, O and F, is left out, so its count can be short. That limit may run through a band here, so the marks and centres of N 2p may depend on it."]}, "run_times": {"this_property": ["Our DFT code, r²SCAN+rVV10 single point with density of states (68 atoms, 36 k-points, 336-point k-mesh for the density of states): 2.1 min on 16 vCPUs (AMD EPYC)."]}}